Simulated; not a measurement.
{"formula": "KF", "space_group": "Pm-3m", "property": "elastic stiffness", "method": {"name": "r²SCAN, from the stresses under strains of about 1% with the atoms relaxed, at 0 K", "program": "dft", "known_error": "In our tests of r²SCAN on semiconductors and insulators without moments, the bulk modulus was typically 6% from the measured one (167 crystals), and the shear modulus 4%, mostly too high (57)."}, "notes": ["The constants are the independent ones, in Voigt's notation.", "The first three moduli are a polycrystal's, as Hill's means of Reuss's and Voigt's bounds, and they give the sound speeds and the Debye temperature. The hydrostatic bulk modulus is a single crystal's, in the limit of zero pressure. The minimum conductivity is Cahill's estimate of what vibrations alone would carry in the same solid fully disordered, at high temperature, and isn't the crystal's.", "An elastically stable crystal can still have unstable vibrations.", "The remaining notes are on the crystal's structure and ground state.", "A real form can lie above another if it is made at high pressure or temperature. DFT can also misrank two forms, as r²SCAN puts rutile above anatase, and hcp Co above bcc.", "The gap of a halide in r²SCAN is typically 25 to 35% too narrow, by our tests."], "caution": "Some of these results are doubtful; see the notes after them.", "values": {"bulk_modulus_GPa": 42.7, "shear_modulus_GPa": 21.7, "young_modulus_GPa": 55.7, "poisson_ratio": 0.28, "elastically_stable": true, "elastic_constants_GPa": {"C11": 105, "C12": 11.5, "C44": 12.3}, "density_g_per_cm3": 3.0, "hydrostatic_bulk_modulus_GPa": 42.7, "bulk_modulus_bounds_GPa": [42.7, 42.7], "shear_modulus_bounds_GPa": [17.4, 26.1], "universal_anisotropy_index": 2.5, "bulk_over_shear_modulus": 1.96, "young_moduli_along_x_y_z_GPa": [103, 103, 103], "linear_compressibilities_along_x_y_z_per_TPa": [7.81, 7.81, 7.81], "longitudinal_sound_speed_km_per_s": 4.89, "transverse_sound_speed_km_per_s": 2.69, "mean_sound_speed_km_per_s": 3.0, "debye_temperature_K": 354, "minimum_lattice_thermal_conductivity_W_per_m_K": 0.9}, "measured": ["Measured on KF (Fm-3m): Debye temperature 340 K (calorimetric).", "Measured on KF (Fm-3m): Debye temperature 336 K (from elastic constants at 4.2 K).", "Measured on KF (rocksalt, Fm-3m): Debye temperature 333 K (calorimetric, low-temperature limit).", "Measured on KF (Fm-3m): Poisson's ratio 0.275 (isotropic average of measured elastic constants).", "Measured on KF (Fm-3m): Poisson's ratio 0.274 (298 K).", "Measured on KF (NaCl structure, Fm-3m): Young's modulus 42.58 GPa (polycrystal, 298 K, Voigt-Reuss-Hill average of single-crystal constants, from single-crystal elastic constants).", "Measured on KF (Fm-3m): Young's modulus 41 GPa.", "Measured: bulk modulus 37 GPa (8-coordinate, high-pressure phase).", "Measured: bulk modulus 37 GPa (B2, isothermal, high-pressure phase, extrapolated to zero pressure, static compression).", "Measured on KF (carobbiite, Fm-3m): density 2.48 g/cm³.", "Measured on KF (rock salt, Fm-3m): density 2.52 g/cm³ (measured specific gravity).", "Measured on KF (NaCl structure, Fm-3m): longitudinal speed of sound 4.63 km/s (polycrystal, derived from elastic constants and density, VRH average).", "Measured on KF (rock salt, Fm-3m): longitudinal speed of sound 4.63 km/s (polycrystal).", "Measured on KF (rock salt, Fm-3m): longitudinal speed of sound 4.651 km/s (298 K, Hill average of single-crystal constants, ultrasonic pulse).", "Measured on KF (Fm-3m): shear modulus 16.7 GPa (isotropic average of measured elastic constants).", "Measured on KF (rock salt, Fm-3m): shear modulus 16.88 GPa (298 K, Hill average of single-crystal constants, ultrasonic pulse).", "Measured on KF (Fm-3m): shear modulus 16.4 GPa (single crystal, Voigt-Reuss-Hill average of single-crystal constants).", "Measured on KF (Fm-3m): transverse speed of sound 2.587 km/s (298 K).", "Measured on KF (rock salt, Fm-3m): transverse speed of sound 2.55 km/s (polycrystal).", "Measured on KF (NaCl structure, Fm-3m): transverse speed of sound 2.548 km/s (polycrystal, derived from elastic constants and density, VRH average)."], "structure": {"cell": {"a": 3.179}, "sites": [["K", "1a", 0, 0, 0], ["F", "1b", 0.5, 0.5, 0.5]], "relaxed_in": "r²SCAN", "starting_structure": "a calculated one from the Materials Project"}, "ground_state": {"method": "r²SCAN", "program": "dft", "energy_above_hull_meV_per_atom": 57, "magnetic_order": "none"}, "notes_on_the_results": {"notes": ["The crystal is so anisotropic that its polycrystal's shear modulus, and what follows from that, is only a rough guide.", "The remaining notes are on the crystal's structure and ground state.", "The crystal lies 57 meV per atom above another structure of this formula, a measured one (COD 9008652) in space group Fm-3m."]}, "run_times": {"this_property": ["r²SCAN relaxation in a fixed cell for the elastic constants, 2 runs (2 atoms, 9×9×9 k-mesh, 1 step): 9 to 10 s each on 4 vCPUs (Intel Xeon)."]}}